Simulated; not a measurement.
{"formula": "La6AuSn2", "space_group": "P-62m", "property": "magnetic ground state among collinear orders", "method": {"name": "r²SCAN", "program": "dft", "known_error": "On metals with no moment on V to Ni or in an f shell in our tests, it told rightly whether a magnet has a net moment or is an antiferromagnet in 4 of 7, gave moments to 7 of 18 that have no magnetic order, and made weak magnets' moments several times too large. Its competing phases and elements may have used any of our builds. Put on one zero, their energies agreed within 0.13 meV per atom in nine of ten, but about one magnetic run in fifty ended in another state."}, "notes": ["The moments are spins alone, and a site's is that within a sphere whose radius is about 0.4 of its atom's shortest bond.", "A label such as La1 counts that element's sites, in the structure's order.", "The values with spin–orbit coupling rest on a further run, with no atom moved and the spins started along c. All the others leave it out.", "The polarisation is averaged over about 0.1 eV.", "r²SCAN can give a metal moments that are too large, or that the real one lacks, and can choose the wrong order."], "caution": "Some of these results are doubtful; see the notes after them.", "values": {"magnetic_order": "ferromagnetic", "kind_of_order_is_decided_in_this_method": true, "net_moment_μB_per_formula_unit": 3.12, "magnetisation_T": 0.12, "site_moments_μB": {"La1": 0.34, "La2": 0.15, "Au": -0.05, "Sn": -0.07}, "spin_polarisation_at_fermi_level_percent": 80, "with_spin_orbit": {"sizes_of_spin_moments_μB": {"La": {"from": 0.15, "to": 0.34}}, "net_spin_moment_μB_per_formula_unit": 3.2}, "without_it_on_the_same_k_points": {"sizes_of_spin_moments_μB": {"La": {"from": 0.15, "to": 0.34}}, "net_spin_moment_μB_per_formula_unit": 3.15}, "list_of_orders": [{"order": "parallel spins", "energy_meV_per_magnetic_atom": 0}, {"order": "parallel spins (0.3 μB on only 1/3 of the La)", "energy_meV_per_magnetic_atom": 17.5}, {"order": "spins opposed in 2/9 of the La1–La1 pairs at 4.55 Å", "energy_meV_per_magnetic_atom": 19.0}, {"order": "spins opposed in 1/6 of the La1–La1 pairs at 4.55 Å", "energy_meV_per_magnetic_atom": 38}]}, "structure": {"cell": {"a": 8.709, "c": 4.542}, "sites": [["La", "3f", 0.4125, 0, 0], ["La", "3g", 0.7524, 0, 0.5], ["Au", "1a", 0, 0, 0], ["Sn", "2d", "1/3", "2/3", 0.5]], "relaxed_in": "r²SCAN", "starting_structure": "a calculated one from the Alexandria database"}, "ground_state": {"method": "r²SCAN", "program": "dft", "energy_above_hull_meV_per_atom": 14}, "notes_on_the_results": {"notes": ["By their coarse meshes of k-points, the list's energies can be several meV off.", "This is the lowest state found from eight collinear starts. The list's distances and energies, per magnetic atom, are from rougher runs with fewer k-points, on the structure relaxed from parallel spins. With the two compared states relaxed and with the full k-points, the best other state lies 18.0 meV per magnetic atom higher. The list leaves out further states, from +48 up. The atoms that count as magnetic here are half of the La."]}}